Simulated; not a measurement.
{"formula": "C14H10Br2Cu2N4", "space_group": "C2/c", "property": "point defect", "of": {"defect": "N vacancy", "site": ["N", "8f", 0.0194, 0.1408, 0.9076]}, "method": {"name": "r²SCAN+rVV10 supercell at one k-point, searched from several starting structures in PBEsol, corrected for its size, and set against HSE06's band edges", "program": "VASP 6.6.1, with our DFT code for the band edges and the permittivity, and pydefect 0.10.1 for the correction", "known_error": "Seven anion vacancies' levels were 0.6 eV from measured ones on average; formation energies were 0.5 eV off for Schottky and Frenkel pairs, nearly all in halides, and a like calculation of neutral oxygen vacancies was 0.8 eV off."}, "notes": ["Charges from +3 to −1 were calculated, in a supercell of 128 atoms whose images lie 10.6 Å apart. There, at one mean-value k-point, away from Γ, VASP relaxed twelve defect structures with PBEsol, and then, with r²SCAN+rVV10, the best at each charge that the defect held. A relaxation stops, often at its first step in the second functional, once it is predicted to gain under 4 meV more in the first or 8 meV in the second, and that gain is counted. One that runs out of steps may have up to 50 meV left. The size correction (after Kumagai and Oba) uses a static permittivity of 3.6 to 6.6 by axis. Of two sites it is on the one that is lowest at a charge of +1, by 1.05 eV in PBEsol. Its other charges were started only there, and on another site its levels may differ.", "Only the nearest neighbours are listed, so longer bonds may be left out.", "The remaining notes are on the crystal's structure and ground state.", "r²SCAN binds monovalent Cu in halides too weakly against divalent Cu and the metal, by 0.3 to 0.5 eV for each Cu atom in our tests against measurement. So it makes the real CuCl, CuBr and CuI unstable, and halides with less Cu too stable.", "r²SCAN+rVV10 puts Cu's and Ag's filled d levels too high, so such a compound's gap is typically 0.6 to 1.1 eV too narrow, and can close."], "caution": "Some of these results are doubtful; see the notes after them.", "structure": {"cell": {"a": 10.616, "b": 16.894, "c": 9.164, "beta": 112.8}, "sites": [["Cu", "8f", 0.02, 0.1578, 0.1233], ["C", "8f", 0.0017, 0.0735, 0.8263], ["C", "8f", 0.0206, 0.2098, 0.8331], ["C", "8f", 0.0727, 0.2777, 0.9394], ["C", "8f", 0.1266, 0.3252, 0.1937], ["C", "8f", 0.1272, 0.3452, 0.8986], ["C", "8f", 0.1727, 0.3963, 0.1576], ["C", "8f", 0.1733, 0.4062, 0.0072], ["N", "8f", 0.0194, 0.1408, 0.9076], ["N", "8f", 0.0735, 0.268, 0.0862], ["H", "8f", -0.0045, 0.0185, 0.884], ["H", "8f", 0.1308, 0.3131, 0.3117], ["H", "8f", 0.1349, 0.3496, 0.7846], ["H", "8f", 0.2095, 0.4423, 0.2465], ["H", "8f", 0.2132, 0.4601, 0.9774], ["Br", "8f", 0.1952, 0.1108, 0.3757]], "relaxed_in": "r²SCAN+rVV10", "starting_structure": "a measured one from the Crystallography Open Database"}, "values": {"stable_charges": null, "transition_levels": null, "formation_energy_with_fermi_level_at_valence_band_top_eV": null, "formation_energy_with_fermi_level_in_mid_gap_eV": null}, "ground_state": {"method": "r²SCAN+rVV10", "program": "our DFT code", "energy_above_hull_meV_per_atom": 246, "magnetic_order": "none"}, "notes_on_the_results": {"notes": ["The band edges are HSE06's, by our DFT code, 1.7 eV apart. Aligned by the mean electrostatic potential, HSE06's valence-band top lies 0.71 eV below r²SCAN+rVV10's, and its conduction-band bottom 0.24 eV above r²SCAN+rVV10's, whose gap is 0.77 eV with the supercell's settings. Unless it is said below, a deep level stays put while those edges move, so its depth changes by that edge's shift.", "The defect's levels aren't settled, since at a charge of +1 a run didn't finish or didn't settle.", "The study goes on without counting those runs of the defect, so none of the numbers below is settled. That leaves no calculated state at a charge of +1, though one there may be stable. It may lie far lower, so any formation energy below may be far too high, and any charge beyond those that were calculated is a guess. As the Fermi level rises through the gap, the defect's charge goes from 0 to −1. (0/−1) isn't settled: at a charge of 0, no state was found that holds its hole, but with a calculated band mass of 6.7 free-electron masses that would be bound too tightly for a hydrogen-like model. It isn't known whether the defect can turn positive.", "At a charge of −1, one H atom nearby moves 1.7 Å towards the site, and then has 1 C at 1.09 Å, and two C have formed a bond of 1.42 Å.", "Formation energy, not settled: 0.70 eV with the Fermi level in mid-gap (1.30 eV or less at the valence-band top and −0.16 eV at the conduction-band bottom), with a chemical potential, counted from the element at 0 K, of −0.13 eV for N, in equilibrium with elemental C, solid C₃H₆N₆ and solid NH₃ from the Materials Project. By these energies the crystal can't form from Br₂, H₂ and N₂ at 1000 K and 1 bar (−1.08 eV for Br, −0.71 eV for H and −1.03 eV for N), so, of the growths that its competing phases allow, the one that needs the least of those gases is taken, whether or not it is the best. Under the conditions that favour it least, it costs 0.13 eV more. Where the energy is below zero, the defect would form until it had moved the Fermi level. These energies put the crystal 246 meV per atom above its competing phases of other formulas, so it is taken as level with them, which narrows the chemical potentials' range or fixes them.", "At a charge of +1 at least one starting structure didn't settle, or rearranged the whole cell, and is left out.", "These further numbers aren't settled. With a calculated band mass of 6.7 free-electron masses, a hydrogen-like model would bind the hole at a charge of 0 by roughly 4.2 eV, though it doesn't hold for so tight an orbit."]}, "run_times": {"this_property": ["Our DFT code, r²SCAN single point, 2 runs (64 atoms): 14 s (18 k-points) and 19 s (60 k-points) on 16 vCPUs (AMD EPYC).", "Our DFT code, r²SCAN single point with band energies, 3 runs (64 atoms): from 16 s (36 k-points, bands at 6 k-points) to 35 s (36 k-points, bands at 72 k-points) on 16 vCPUs, summing to 73 s.", "Our DFT code, HSE06 single point with band energies (64 atoms, 18 k-points, bands at 1 k-point): 6.3 min on 32 vCPUs (Intel Xeon).", "Our DFT code, r²SCAN DFPT Γ-point phonons, permittivity and Born charges with their ground state (64 atoms, 60 k-points, further k-points of its own for the field's response): 34 min on 16 vCPUs (Intel Xeon).", "pydefect, finite-size charge corrections, 10 runs: 2 to 3 s each on 4 vCPUs, summing to 26 s.", "Its runs, timed or not, include those on the perfect crystal, and any on an element, but not those behind its hull of competing phases."]}}